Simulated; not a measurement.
{"formula": "HfO2", "space_group": "Pbcn", "property": "band gap under pressure", "method": {"name": "r²SCAN, from cells of slightly less and more volume with the shape and atoms relaxed, at 0 K", "program": "dft", "known_error": "In our tests of r²SCAN on nine mostly stiff crystals without moments, the gap's dE/d ln V was on average 1.0 eV from the measured one and its dE/dP 7 meV per GPa, though a soft crystal's error per GPa can be many times that."}, "notes": ["The slopes leave out spin–orbit coupling, which can change them.", "The remaining notes are on the crystal's structure and ground state.", "The gap in r²SCAN is typically 20 to 30% too narrow, by our tests."], "caution": "Some of these results are doubtful; see the notes after them.", "structure": {"cell": {"a": 4.904, "b": 5.741, "c": 5.223}, "sites": [["Hf", "4c", 0, 0.1779, 0.25], ["O", "8d", 0.2253, 0.1072, 0.5778]], "relaxed_in": "r²SCAN", "starting_structure": "a calculated one from the Alexandria database"}, "values": {"gap_slope_with_pressure_meV_per_GPa": null, "gap_slope_with_log_volume_eV": null, "least_direct_gap_slope_with_log_volume_eV": -3.88, "hydrostatic_bulk_modulus_GPa": 185}, "measured": ["Measured on HfO2 (PbCl2 type, Pnma): bulk modulus 340 GPa."], "ground_state": {"method": "r²SCAN", "program": "dft", "energy_above_hull_meV_per_atom": 27, "band_gap_eV": 5.29, "band_gap_with_spin_orbit_eV": 5.28, "magnetic_order": "none"}, "notes_on_the_results": {"notes": ["With 2% less and more volume (steps of 0.02 in ln V), and the shape and atoms relaxed, the pressure changes by +3.68 and −3.73 GPa, which is a bulk modulus of 185 GPa. Each 1% of volume changes a by 0.10%, b by 0.51% and c by 0.39%.", "The r²SCAN gap changes by +104 meV when squeezed and by −135 meV when stretched. Those make no single slope, as the top of the valence bands moves to another k-point when squeezed. The squeezed side alone gives a dE/d ln V of −5.22 eV and the stretched side −6.77, and neither counts as a result.", "The least direct gap changes by +79 meV when squeezed and by −76 meV when stretched, so its dE/d ln V is −3.88 eV and its dE/dP is 20.9 meV per GPa.", "The remaining notes are on the crystal's structure and ground state.", "The crystal lies 27 meV per atom above another structure of this formula, a measured one (COD 1528988) in space group P2_1/c."]}, "run_times": {"this_property": ["r²SCAN relaxation in a fixed cell, 8 runs (12 atoms, 256 k-points): from 7 s (1 step) to 15 s (4 steps) on 16 vCPUs (AMD EPYC), summing to 1.7 min.", "r²SCAN single point with band energies, 3 runs (12 atoms, 72 k-points): from 8 s (bands at 37 k-points) to 14 s (bands at 56 k-points) on 4 vCPUs (AMD EPYC), summing to 35 s.", "Together these used 29 vCPU-minutes."]}}